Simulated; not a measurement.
{"series": "Selective deposition: each inhibitor on bare TiC(100)", "what_changes": "the inhibitor", "about": "These values are gathered from the members' own records, and the series may have further members that aren't given here. A pair of members is compared in the methods that have both. The methods disagree on it if two put it in opposite orders, each by more than any stated margin, and it's otherwise too close to tell if one is within that margin. Signs are counted likewise. A percentage is null where the mean size is within the margin. Agreement between methods doesn't show that they're right.", "quantities": [{"quantity": "the whole molecule's adsorption energy, in eV", "methods_and_checks": ["Plane-wave PAW DFT on slabs in the DFT code. Learned potentials proposed the structures, r²SCAN+rVV10 converged them, and any other method is a single point on those. Energies have no zero-point terms. The fastest of the searched reactions is taken for each member, by transition-state theory at 250 °C and 10 Pa, so its sort can change along the series. No rate can exceed the gas's collisions with a site. A star marks what is bound to the surface, and an amorphous face is one small patch, whose sites may not be typical. A product can fall back until its by-product leaves, or until a further step uses it up, which is assumed to take a second. An H atom that splits off an arriving molecule on a metal is assumed not to return. This method's transition states missed our check against measurements: r²SCAN+rVV10 put 18 of 19, mostly of small molecules on silicon and metals, lower against the gas than experiments do, and was off by 0.38 eV on average (76% of their mean size, or 3.7 decades in a rate at 250 °C), and rev-vdW-DF2 by 0.30 eV (59%). A second check judged r²SCAN+rVV10's mean errors by pass marks that we fixed beforehand. Its measurements are mostly of small molecules, and its desorptions mostly of weakly bound ones, near 200 K. The 55 free-energy barriers to desorption from metals were 22% off, mostly too high, which passes, but is no better than guessing one value for all (rev-vdW-DF2 was 30% off, mostly too low, and misses). Without Au and Ag r²SCAN+rVV10's error is 32%, which would miss. The 31 on bare oxides and graphite were 18% off, which passes (rev-vdW-DF2 was 29% off, and misses). The 20 prefactors of desorption were 1.5 decades off, mostly too high, which only just passes, but is no better than guessing one value for all. The 16 free-energy barriers to a first reaction on metals were 26% off, mostly too low, which misses (rev-vdW-DF2 was 26% off, mostly too low, and misses). The 14 free-energy barriers to a layer's decomposition on metals were 51% off, mostly too high, which misses, and is no better than guessing one value for all (rev-vdW-DF2 was 50% off, and misses). The worst was four times too high, in a perfect layer that left its fragments no free site, and 3 more layers gave no value. The 10 chances that a precursor reacts at a collision were 4.2 decades off, too high in 8, which misses, and is no better than guessing one value for all (rev-vdW-DF2 was 4.0 decades off, too high in 8, and misses). About half of those references are our estimates from the dose that saturates a face, whereas the calculation is for its best site. The 12 chances that H₂ or CH₄ reacts at a collision with a metal were 1.6 decades off, too high in 12, which passes (rev-vdW-DF2 was 1.0 decades off, too high in 10, and passes). The 43 full layers' densities were 27% off, which misses. On metals the outcome was right for 42 of 43 molecules that react on heating, and 18 of 27 that leave whole, which misses. Another 5 of its slowest cases hadn't ended. No rate was checked for a precursor of Mo, Ru or Hf, on a native oxide, or for any precursor on a layer. These are calculated steps on ideal slabs, and no forecast of whether or where a film grows, even where the methods agree. A rule that we built on such steps called 22 of 50 published cases of selective deposition rightly (44%), where always saying “no selectivity” gets 25."], "members": [{"member": "BuSH [butanethiol]", "r²SCAN+rVV10": -1.03, "rev-vdW-DF2": -0.95, "optB88-vdW": -1.07}, {"member": "SiMe₃(NMe₂) [(dimethylamino)trimethylsilane]", "r²SCAN+rVV10": -1.09, "rev-vdW-DF2": -0.95, "optB88-vdW": -1.1}], "agreement": {"margin": 0.03, "all methods": {"on_each_member's_sign": {"agree": 2, "disagree": 0}, "on_each_pair's_order": {"agree": 0, "disagree": 0, "too_close_to_tell": 1}}, "rev-vdW-DF2 against r²SCAN+rVV10": {"on_each_member's_sign": {"agree": 2, "disagree": 0}, "on_each_pair's_order": {"agree": 0, "disagree": 0, "too_close_to_tell": 1}, "mean_difference": 0.11, "mean_absolute_difference_as_percent_of_the_mean_size": 10.4, "mean_absolute_difference_in_changes_between_members_as_percent_of_their_mean_size": 100.0}, "optB88-vdW against r²SCAN+rVV10": {"on_each_member's_sign": {"agree": 2, "disagree": 0}, "on_each_pair's_order": {"agree": 0, "disagree": 0, "too_close_to_tell": 1}, "mean_difference": -0.025, "mean_absolute_difference_as_percent_of_the_mean_size": 2.4, "mean_absolute_difference_in_changes_between_members_as_percent_of_their_mean_size": 50.0}}}, {"quantity": "the energy of the fastest reaction's top, from the reactants, in eV", "methods_and_checks": ["Plane-wave PAW DFT on slabs in the DFT code. Learned potentials proposed the structures, r²SCAN+rVV10 converged them, and any other method is a single point on those. Energies have no zero-point terms. The fastest of the searched reactions is taken for each member, by transition-state theory at 250 °C and 10 Pa, so its sort can change along the series. No rate can exceed the gas's collisions with a site. A star marks what is bound to the surface, and an amorphous face is one small patch, whose sites may not be typical. A product can fall back until its by-product leaves, or until a further step uses it up, which is assumed to take a second. An H atom that splits off an arriving molecule on a metal is assumed not to return. This method's transition states missed our check against measurements: r²SCAN+rVV10 put 18 of 19, mostly of small molecules on silicon and metals, lower against the gas than experiments do, and was off by 0.38 eV on average (76% of their mean size, or 3.7 decades in a rate at 250 °C), and rev-vdW-DF2 by 0.30 eV (59%). A second check judged r²SCAN+rVV10's mean errors by pass marks that we fixed beforehand. Its measurements are mostly of small molecules, and its desorptions mostly of weakly bound ones, near 200 K. The 55 free-energy barriers to desorption from metals were 22% off, mostly too high, which passes, but is no better than guessing one value for all (rev-vdW-DF2 was 30% off, mostly too low, and misses). Without Au and Ag r²SCAN+rVV10's error is 32%, which would miss. The 31 on bare oxides and graphite were 18% off, which passes (rev-vdW-DF2 was 29% off, and misses). The 20 prefactors of desorption were 1.5 decades off, mostly too high, which only just passes, but is no better than guessing one value for all. The 16 free-energy barriers to a first reaction on metals were 26% off, mostly too low, which misses (rev-vdW-DF2 was 26% off, mostly too low, and misses). The 14 free-energy barriers to a layer's decomposition on metals were 51% off, mostly too high, which misses, and is no better than guessing one value for all (rev-vdW-DF2 was 50% off, and misses). The worst was four times too high, in a perfect layer that left its fragments no free site, and 3 more layers gave no value. The 10 chances that a precursor reacts at a collision were 4.2 decades off, too high in 8, which misses, and is no better than guessing one value for all (rev-vdW-DF2 was 4.0 decades off, too high in 8, and misses). About half of those references are our estimates from the dose that saturates a face, whereas the calculation is for its best site. The 12 chances that H₂ or CH₄ reacts at a collision with a metal were 1.6 decades off, too high in 12, which passes (rev-vdW-DF2 was 1.0 decades off, too high in 10, and passes). The 43 full layers' densities were 27% off, which misses. On metals the outcome was right for 42 of 43 molecules that react on heating, and 18 of 27 that leave whole, which misses. Another 5 of its slowest cases hadn't ended. No rate was checked for a precursor of Mo, Ru or Hf, on a native oxide, or for any precursor on a layer. These are calculated steps on ideal slabs, and no forecast of whether or where a film grows, even where the methods agree. A rule that we built on such steps called 22 of 50 published cases of selective deposition rightly (44%), where always saying “no selectivity” gets 25."], "members": [{"member": "BuSH [butanethiol]", "note": "BuSH → SBu* + H*, by S–H scission.", "r²SCAN+rVV10": -0.71, "rev-vdW-DF2": -0.62, "optB88-vdW": -0.7}, {"member": "SiMe₃(NMe₂) [(dimethylamino)trimethylsilane]", "note": "SiMe₃(NMe₂) → SiMe₃* + NMe₂*. Another reaction is quicker, but mostly turns back (SiMe₃(NMe₂) → C₅H₁₄NSi* + H*, by C–H scission).", "r²SCAN+rVV10": 0.33, "rev-vdW-DF2": 0.44, "optB88-vdW": 0.36}], "agreement": {"margin": 0.03, "all methods": {"on_each_member's_sign": {"agree": 2, "disagree": 0}, "on_each_pair's_order": {"agree": 1, "disagree": 0}}, "rev-vdW-DF2 against r²SCAN+rVV10": {"on_each_member's_sign": {"agree": 2, "disagree": 0}, "on_each_pair's_order": {"agree": 1, "disagree": 0}, "mean_difference": 0.1, "mean_absolute_difference_as_percent_of_the_mean_size": 19.2, "mean_absolute_difference_in_changes_between_members_as_percent_of_their_mean_size": 1.9}, "optB88-vdW against r²SCAN+rVV10": {"on_each_member's_sign": {"agree": 2, "disagree": 0}, "on_each_pair's_order": {"agree": 1, "disagree": 0}, "mean_difference": 0.02, "mean_absolute_difference_as_percent_of_the_mean_size": 3.8, "mean_absolute_difference_in_changes_between_members_as_percent_of_their_mean_size": 1.9}}}, {"quantity": "the fastest reaction's barrier from the bound molecule, in eV", "methods_and_checks": ["Plane-wave PAW DFT on slabs in the DFT code. Learned potentials proposed the structures, r²SCAN+rVV10 converged them, and any other method is a single point on those. Energies have no zero-point terms. The fastest of the searched reactions is taken for each member, by transition-state theory at 250 °C and 10 Pa, so its sort can change along the series. No rate can exceed the gas's collisions with a site. A star marks what is bound to the surface, and an amorphous face is one small patch, whose sites may not be typical. A product can fall back until its by-product leaves, or until a further step uses it up, which is assumed to take a second. An H atom that splits off an arriving molecule on a metal is assumed not to return. This method's transition states missed our check against measurements: r²SCAN+rVV10 put 18 of 19, mostly of small molecules on silicon and metals, lower against the gas than experiments do, and was off by 0.38 eV on average (76% of their mean size, or 3.7 decades in a rate at 250 °C), and rev-vdW-DF2 by 0.30 eV (59%). A second check judged r²SCAN+rVV10's mean errors by pass marks that we fixed beforehand. Its measurements are mostly of small molecules, and its desorptions mostly of weakly bound ones, near 200 K. The 55 free-energy barriers to desorption from metals were 22% off, mostly too high, which passes, but is no better than guessing one value for all (rev-vdW-DF2 was 30% off, mostly too low, and misses). Without Au and Ag r²SCAN+rVV10's error is 32%, which would miss. The 31 on bare oxides and graphite were 18% off, which passes (rev-vdW-DF2 was 29% off, and misses). The 20 prefactors of desorption were 1.5 decades off, mostly too high, which only just passes, but is no better than guessing one value for all. The 16 free-energy barriers to a first reaction on metals were 26% off, mostly too low, which misses (rev-vdW-DF2 was 26% off, mostly too low, and misses). The 14 free-energy barriers to a layer's decomposition on metals were 51% off, mostly too high, which misses, and is no better than guessing one value for all (rev-vdW-DF2 was 50% off, and misses). The worst was four times too high, in a perfect layer that left its fragments no free site, and 3 more layers gave no value. The 10 chances that a precursor reacts at a collision were 4.2 decades off, too high in 8, which misses, and is no better than guessing one value for all (rev-vdW-DF2 was 4.0 decades off, too high in 8, and misses). About half of those references are our estimates from the dose that saturates a face, whereas the calculation is for its best site. The 12 chances that H₂ or CH₄ reacts at a collision with a metal were 1.6 decades off, too high in 12, which passes (rev-vdW-DF2 was 1.0 decades off, too high in 10, and passes). The 43 full layers' densities were 27% off, which misses. On metals the outcome was right for 42 of 43 molecules that react on heating, and 18 of 27 that leave whole, which misses. Another 5 of its slowest cases hadn't ended. No rate was checked for a precursor of Mo, Ru or Hf, on a native oxide, or for any precursor on a layer. These are calculated steps on ideal slabs, and no forecast of whether or where a film grows, even where the methods agree. A rule that we built on such steps called 22 of 50 published cases of selective deposition rightly (44%), where always saying “no selectivity” gets 25."], "members": [{"member": "BuSH [butanethiol]", "note": "BuSH → SBu* + H*, by S–H scission.", "r²SCAN+rVV10": 0.32, "rev-vdW-DF2": 0.33, "optB88-vdW": 0.37}, {"member": "SiMe₃(NMe₂) [(dimethylamino)trimethylsilane]", "note": "SiMe₃(NMe₂) → SiMe₃* + NMe₂*. Another reaction is quicker, but mostly turns back (SiMe₃(NMe₂) → C₅H₁₄NSi* + H*, by C–H scission).", "r²SCAN+rVV10": 1.42, "rev-vdW-DF2": 1.39, "optB88-vdW": 1.46}], "agreement": {"margin": 0.03, "all methods": {"on_each_member's_sign": {"agree": 2, "disagree": 0}, "on_each_pair's_order": {"agree": 1, "disagree": 0}}, "rev-vdW-DF2 against r²SCAN+rVV10": {"on_each_member's_sign": {"agree": 2, "disagree": 0}, "on_each_pair's_order": {"agree": 1, "disagree": 0}, "mean_difference": -0.01, "mean_absolute_difference_as_percent_of_the_mean_size": 2.3, "mean_absolute_difference_in_changes_between_members_as_percent_of_their_mean_size": 3.6}, "optB88-vdW against r²SCAN+rVV10": {"on_each_member's_sign": {"agree": 2, "disagree": 0}, "on_each_pair's_order": {"agree": 1, "disagree": 0}, "mean_difference": 0.045, "mean_absolute_difference_as_percent_of_the_mean_size": 5.2, "mean_absolute_difference_in_changes_between_members_as_percent_of_their_mean_size": 0.9}}}]}